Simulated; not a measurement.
{"formula": "SnVSbO6", "space_group": "P4_2nm", "property": "electric field gradients and quadrupole couplings", "method": {"name": "r²SCAN+U (U = 1 eV on V)", "program": "dft", "known_error": "In our tests on 74 crystals, none a known magnet or with a U, 83 quadrupole couplings lay typically 10% from the measured ones, but small ones can be far off, and in four salts with nearly degenerate d orbitals Fe's Mössbauer splittings were mostly 1.6 to 3 times too large."}, "notes": ["The gradients are for atoms at rest. Vzz is the tensor's principal value of largest size. A coupling is the size of eQVzz/h, for the isotope's tabulated quadrupole moment Q (Stone, IAEA, INDC(NDS)-0833, 2021). A site's number counts its element's sites in the structure's order.", "Spin–orbit coupling is left out, which can move the gradients at and beside Sn and Sb. In our tests it moved some heavy elements' by next to nothing, and Bi's in Bi₂Se₃ by over half.", "The gradients are those of the magnetic state, whose order, uneven filling of the orbitals or slight distortion can give a site a gradient or an asymmetry that the structure's symmetry forbids. Where it makes a site's atoms differ, the largest is given. An NQR line leaves out the hyperfine field of that order, which would split it.", "The remaining notes are on the crystal's structure and ground state.", "In our tests on oxides, the gap in r²SCAN with a U missed measured ones by 0.5 eV on average, and was about as often too wide as too narrow.", "r²SCAN+U can choose the wrong magnetic order, or give one to a crystal that really has none."], "caution": "Some of these results are doubtful; see the notes after them.", "values": {"sites": {"Sn": {"Vzz_1e21_V_per_m2": 5.82, "asymmetry": 0.29}, "V": {"Vzz_1e21_V_per_m2": -9.05, "asymmetry": 0.34, "isotope": "51V", "quadrupole_coupling_size_MHz": 11.4, "highest_NQR_line_MHz": 2.41}, "Sb": {"Vzz_1e21_V_per_m2": 4.56, "asymmetry": 0.6, "Vzz_axis": "at right angles to c", "isotope": "121Sb", "quadrupole_coupling_size_MHz": 59.9, "highest_NQR_line_MHz": 16.9}, "O1": {"Vzz_1e21_V_per_m2": -9.58, "asymmetry": 0.78, "isotope": "17O", "quadrupole_coupling_size_MHz": 5.93, "highest_NQR_line_MHz": 1.63}, "O2": {"Vzz_1e21_V_per_m2": -9.21, "asymmetry": 0.61, "isotope": "17O", "quadrupole_coupling_size_MHz": 5.7, "highest_NQR_line_MHz": 1.61}, "O3": {"Vzz_1e21_V_per_m2": -9.71, "asymmetry": 0.85, "isotope": "17O", "quadrupole_coupling_size_MHz": 6.01, "highest_NQR_line_MHz": 1.63}}}, "structure": {"cell": {"a": 4.664, "c": 9.41}, "sites": [["Sn", "2a", 0, 0, 0], ["V", "2a", 0, 0, 0.3321], ["Sb", "2a", 0, 0, 0.6656], ["O", "4c", 0.1899, 0.1899, 0.5017], ["O", "4c", 0.1969, 0.1969, 0.8279], ["O", "4c", 0.1989, 0.1989, 0.1678]], "relaxed_in": "r²SCAN+U (U = 1 eV on V)", "starting_structure": "a guess, made by putting other elements into another crystal's structure, and relaxing or resizing it with learned potentials"}, "ground_state": {"method": "r²SCAN+U", "program": "dft", "energy_above_hull_meV_per_atom": 0, "magnetic_order": "antiferromagnetic"}, "notes_on_the_results": {"notes": ["By Löwdin's projections, Sb's p orbital along the axis of Vzz holds 0.57 electrons, and the two across it 0.58 each on average. These counts move charge from anions to cations, so they compare only between sites with like neighbours, and to about 0.03 electron. In our tests an imbalance of under 0.2 electron followed the gradient poorly.", "Where the asymmetry is near 1, Vzz's sign and axis say little.", "The remaining notes are on the crystal's structure and ground state.", "The electrons with a U may settle in several states, and this is the lowest that a search found in this cell."]}, "run_times": {"this_property": ["r²SCAN+U single point with electric field gradients (36 atoms, 96 k-points, spin-polarised): 98 s on 16 vCPUs (AMD EPYC).", "r²SCAN+U single point (36 atoms, 96 k-points, spin-polarised): 2.4 min on 16 vCPUs (AMD EPYC).", "Together these used 64 vCPU-minutes."]}}